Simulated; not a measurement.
{"formula": "C14H15ClHg2I2N2OS", "space_group": "P-1", "property": "Bader charges", "method": {"name": "r²SCAN+rVV10, with Bader's analysis of the density", "program": "our DFT code", "known_error": "In our tests on over 100 crystals, our DFT code's and VASP's mean charges of an element differed by 0.01 e in the median, and by about 0.3 e at most, in perchlorates, where our DFT code's match a calculation with all the electrons."}, "notes": ["Sites are numbered by element in the order of the structure's list, and are given only where an element's atoms differ by 0.05 e or more.", "A Bader charge is not an oxidation state: in a salt it's usually smaller, and in an alloy it also counts how the atoms share the space.", "Our own script averages the atoms' charges, and gives any maximum of the density on a bond between two like atoms of a non-metal or metalloid to those atoms.", "The values leave out spin–orbit coupling.", "The remaining notes are on the crystal's structure and ground state.", "In a crystal of molecules, the gap in r²SCAN+rVV10 was typically 35 to 45% narrower than by G₀W₀ in our tests."], "values": {"mean_charges_e": {"N": -1.31, "H": 0.09, "Hg": 0.65, "C": 0.1, "O": -1.34, "S": 1.27, "I": -0.38, "Cl": -0.55}, "charges_of_unlike_sites_e": {"C1": -0.02, "C2": 0.52, "C3": 0.55, "C4": -0.02, "C5": -0.01, "C6": 0.7, "C7": -0.22, "C8": -0.18, "C9": -0.23, "C10": -0.02, "C11": -0.02, "C12": 0.42, "C13": -0.05, "C14": -0.03}, "mean_basin_volumes_Å3": {"N": 13.7, "H": 6.3, "Hg": 25.6, "C": 10.4, "O": 17.5, "S": 17.1, "I": 51.2, "Cl": 30.7}}, "structure": {"cell": {"a": 8.45, "b": 9.506, "c": 13.568, "alpha": 69.49, "beta": 77.42, "gamma": 76.37}, "sites": [["N", "2i", 0.0242, 0.1168, 0.1009], ["N", "2i", 0.2891, 0.1067, 0.1965], ["H", "2i", 0.0286, 0.7784, 0.2934], ["H", "2i", 0.1428, 0.7777, 1.004], ["H", "2i", 0.1318, 0.4775, 0.635], ["H", "2i", 0.1788, 0.3257, 0.5786], ["H", "2i", 0.2216, 0.2138, 0.7823], ["H", "2i", 0.239, 0.8949, 0.3004], ["H", "2i", 0.3099, 0.9847, 0.9318], ["H", "2i", 0.3217, 0.6404, 0.8006], ["H", "2i", 0.3296, 0.3507, 0.3848], ["H", "2i", 0.3434, 0.391, 0.6056], ["H", "2i", 0.3583, 0.0705, 0.5548], ["H", "2i", 0.4218, 0.5125, 0.3059], ["H", "2i", 0.4195, 0.8979, 0.3715], ["H", "2i", 0.4505, 0.3307, 0.1271], ["H", "2i", 0.4905, 0.3961, 0.4308], ["Hg", "2i", 0.1372, 0.8322, 0.6066], ["Hg", "2i", 0.194, 0.3069, 0.0311], ["C", "2i", 0.014, 0.1259, 0.7727], ["C", "2i", 0.0713, 0.996, 0.1838], ["C", "2i", 0.1091, 0.8781, 0.938], ["C", "2i", 0.1523, 0.1211, 0.8142], ["C", "2i", 0.2017, 0.9946, 0.8976], ["C", "2i", 0.2105, 0.9949, 0.2318], ["C", "2i", 0.221, 0.4237, 0.5818], ["C", "2i", 0.3234, 0.8537, 0.6722], ["C", "2i", 0.3858, 0.4416, 0.3869], ["C", "2i", 0.3775, 0.7418, 0.7623], ["C", "2i", 0.3984, 0.9827, 0.6253], ["C", "2i", 0.4187, 0.113, 0.243], ["C", "2i", 0.4746, 0.9995, 0.333], ["C", "2i", 0.4936, 0.2421, 0.1964], ["O", "2i", 0.3155, 0.6823, 0.4547], ["S", "2i", 0.2326, 0.5596, 0.4508], ["I", "2i", 0.0316, 0.4987, 0.1519], ["I", "2i", 0.4819, 0.2744, 0.8986], ["Cl", "2i", 0.0895, 0.1816, 0.4623]], "relaxed_in": "r²SCAN+rVV10", "starting_structure": "a measured one from the Crystallography Open Database"}, "ground_state": {"method": "r²SCAN+rVV10", "program": "our DFT code", "energy_above_hull_meV_per_atom": 244, "magnetic_order": "none"}, "notes_on_the_results": {"notes": ["The remaining notes are on the crystal's structure and ground state.", "Its volume ends 7% smaller than in the measured structure from which it began. The calculation leaves out thermal and zero-point expansion."]}, "run_times": {"this_property": ["Our DFT code, r²SCAN+rVV10 single point with Bader charges (76 atoms, 48 k-points): 1.8 min on 16 vCPUs (Intel Xeon)."]}}